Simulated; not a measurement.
{"formula": "NiV11O18", "space_group": "P1", "property": "orbital make-up of the electronic states", "method": {"name": "r²SCAN+U (U = 2.4 eV on Ni and 1 eV on V), with Löwdin's projections of the states", "program": "our DFT code", "known_error": "In our tests on eleven compounds of Cr to Ni, VASP's U, which acts on other orbitals than our DFT code's, gave the d states 1 to 9 points more of the valence edge, in one made the lowest empty state another band's, and moved the d states' centre up by up to 0.4 eV and the anion's p down by up to 0.6 in the five where those were compared, while another choice of orbitals often changes a share by 10 to 60% of itself."}, "notes": ["Our DFT code projects the states on free atoms' orbitals, made orthogonal by Löwdin's method, and our own script averages over energy, so counts and shares are approximate.", "A shell's centre is the mean energy of the middle 80% of its filled states, over all its element's atoms, and its marks are the means around their 10% and 90% points. Its count includes its share of the bonds, so a formally empty shell has one too.", "What a shell has below the lowest energy that is counted, as in the 2s bands of N, O and F, is left out, so its count can be short.", "Energies are from the Fermi level, and states are counted down to −12 eV. A shell may have gaps between its marks, so its centre is a mean and needn't be a level. Weight in a distant band can pull a mark far out, and the centre too.", "The U lowers the filled states of the shell that it acts on and raises the empty ones, so these figures depend on its size.", "Densities of states are of both spins, and are converged to about 5%, except beside narrow peaks and in dips. Those at the Fermi level are averaged over about 0.1 eV, so beside a steep edge they take in its tail.", "The rest of the states lies in shells that aren't named, such as most elements' outer s, or in no orbital, as between the atoms. Most metals' empty p shells aren't projected on, so their neighbours' counts and shares take in part of that weight.", "The remaining notes are on the crystal's structure and ground state.", "r²SCAN+U can choose the wrong magnetic order, or give one to a crystal that really has none."], "caution": "The crystal's structure or ground state is in some doubt; see the notes after the results.", "values": {"filled_shells": {"Ni 3d": {"electrons_per_atom": 8.2, "centre_eV": -4.05, "lower_mark_eV": -6.7, "upper_mark_eV": -2.4}, "V 3d": {"electrons_per_atom": 3.1, "centre_eV": -2.9, "lower_mark_eV": -6.5, "upper_mark_eV": -0.3}, "O 2p": {"electrons_per_atom": 5.0, "centre_eV": -4.89, "lower_mark_eV": -6.8, "upper_mark_eV": -2.9}}, "states_at_the_fermi_level_per_eV_per_atom": 0.23, "mean_states_per_eV_per_atom_in_ranges_from_the_fermi_level": {"−1.5 to 0 eV": 0.46, "−0.3 to 0 eV": 0.47, "0 to 0.3 eV": 0.11, "0 to 1.5 eV": 0.24}, "shares_at_the_fermi_level_percent": {"V 3d": 74, "O 2p": 23, "the rest": 2}, "states_at_the_fermi_level_per_eV_per_atom_of_its_element": {"Ni 3d": 0.034, "V 3d": 0.47, "O 2p": 0.089}}, "structure": {"cell": {"a": 5.457, "b": 7.411, "c": 8.701, "alpha": 113.05, "beta": 105.45, "gamma": 96.49}, "sites": [["Ni", "1a", 0.0083, -0.0025, -0.0008], ["V", "1a", 0.2623, 0.3632, 0.3283], ["V", "1a", 0.2654, 0.8672, 0.3309], ["V", "1a", 0.3354, 0.3331, 0.6662], ["V", "1a", 0.3383, 0.8335, 0.6662], ["V", "1a", 0.6031, 0.7034, -0.0008], ["V", "1a", 0.6037, 0.1933, 0.9966], ["V", "1a", 0.6659, 0.6621, 0.3297], ["V", "1a", 0.6652, 0.1638, 0.3324], ["V", "1a", 0.9332, 0.5351, 0.6672], ["V", "1a", 0.9343, 0.031, 0.6673], ["V", "1a", 1.0009, 0.4985, 0.9974], ["O", "1a", 0.0015, 0.3095, 0.1035], ["O", "1a", 0.031, 0.3288, 0.764], ["O", "1a", 0.0265, 0.329, 0.4626], ["O", "1a", 0.2343, 0.0313, 0.5621], ["O", "1a", 0.2425, 0.0379, 0.866], ["O", "1a", 0.268, 0.0646, 0.2384], ["O", "1a", 0.3416, 0.641, 0.7687], ["O", "1a", 0.3617, 0.6622, 0.1246], ["O", "1a", 0.3656, 0.6604, 0.4318], ["O", "1a", 0.5628, 0.3663, 0.535], ["O", "1a", 0.5692, 0.3661, 0.2256], ["O", "1a", 0.596, 0.3961, 0.8957], ["O", "1a", 0.6722, 0.9653, 0.4355], ["O", "1a", 0.687, 0.9952, 0.1043], ["O", "1a", 0.6958, 0.9999, 0.7906], ["O", "1a", 0.8983, 0.6937, 0.8935], ["O", "1a", 0.9023, 0.7024, 0.2049], ["O", "1a", 0.9289, 0.7244, 0.5622]], "relaxed_in": "r²SCAN+U (U = 2.4 eV on Ni and 1 eV on V)", "starting_structure": "a calculated one from the Materials Project"}, "ground_state": {"method": "r²SCAN+U", "program": "our DFT code", "energy_above_hull_meV_per_atom": 15, "magnetic_order": "ferrimagnetic", "kind_of_order_is_decided_in_this_method": false}, "notes_on_the_results": {"notes": ["Within 1.5 eV of the Fermi level the density of states, per eV and atom and averaged over about 0.1 eV, is highest (0.64) at −0.70 eV. It stays above half of that from −1.43 to −0.08 eV. Within 1.5 eV of the Fermi level it is lowest (0.020) at +0.35 eV.", "The remaining notes are on the crystal's structure and ground state.", "The lowest calculated mixture of competing phases rests on the fitted energy of Ni, with which that metal's compounds are usually off by 0.1 eV for each of its atoms, and seldom by over 0.3. Alloys and other metal-rich compounds of Ni are left out in r²SCAN+U, and one of them might lower the mixture.", "The magnetic order is undecided, since the lowest states are too close to rank with confidence.", "The gap depends on the order: in r²SCAN+U and on the same k-points, another state, with opposed spins and no net moment, has a gap of 0.26 eV.", "The electrons with a U may settle in several states, and this is the lowest that a search found in this cell.", "The crystal comes out as a metal with its U, which suits insulators: a U favours moments, and an order of charges or orbitals that would open a gap can be missed."]}, "run_times": {"this_property": ["Our DFT code, r²SCAN+U single point with density of states (30 atoms, 210 k-points, 1,170-point k-mesh for the density of states, spin-polarised): 15 min on 16 vCPUs (AMD EPYC)."]}}